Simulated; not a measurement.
{"formula": "Sr3AlN3", "space_group": "P6_3/m", "property": "orbital make-up of the electronic states", "method": {"name": "r²SCAN, with Löwdin's projections of the states", "program": "our DFT code", "known_error": "In our tests on 61 crystals, our DFT code and VASP agreed within 0.05 eV on a centre and 1 point on a share nine times in ten, but another choice of orbitals often changes a share by 10 to 60% of itself, and typically moves a centre by 0.1 eV, or by 0.3 for an early metal's d and 0.7 for a metal's p."}, "notes": ["Our DFT code projects the states on free atoms' orbitals, made orthogonal by Löwdin's method, and our own script averages over energy, so counts and shares are approximate.", "A shell's centre is the mean energy of the middle 80% of its filled states, over all its element's atoms, and its marks are the means around their 10% and 90% points. Its count includes its share of the bonds, so a formally empty shell has one too.", "What a shell has below the lowest energy that is counted, as in the 2s bands of N, O and F, is left out, so its count can be short.", "Energies are from the valence-band top, and states are counted down to −12 eV. A shell may have gaps between its marks, so its centre is a mean and needn't be a level. Weight in a distant band can pull a mark far out, and the centre too.", "The shares of the highest filled and the lowest empty state are means over any states that are degenerate with them. Those within 0.3 eV can differ, since a flatter band nearby can outweigh that state.", "The empty d shell of Sr is projected on for the shares, and not for the counts.", "The d shell of Sr is wide enough to take in part of the neighbours' states, so its weight in the filled states can be too high."], "caution": "Some of these results are doubtful; see the notes after them.", "structure": {"cell": {"a": 7.603, "c": 5.37}, "sites": [["Sr", "6h", 0.359, 0.0733, 0.25], ["Al", "2c", "1/3", "2/3", 0.25], ["N", "6h", 0.1061, 0.6951, 0.25]], "relaxed_in": "r²SCAN", "starting_structure": "a calculated one from the Materials Project"}, "values": {"filled_shells": {"Al 3p": {"electrons_per_atom": 1.2, "centre_eV": -1.99, "lower_mark_eV": -7.3, "upper_mark_eV": -1.4}, "N 2p": {"electrons_per_atom": 4.7, "centre_eV": -1.08, "lower_mark_eV": -2.7, "upper_mark_eV": -0.3}}, "shares_within_0.3_eV_of_the_valence_band_top_percent": {"N 2p": 85, "Sr 4d": 10, "the rest": 5}, "shares_within_0.3_eV_of_the_conduction_band_bottom_percent": {"Sr 4d": 22, "N 2p": 12, "the rest": 66}, "shares_of_the_highest_filled_state_percent": {"N 2p": 88, "Sr 4d": 9, "the rest": 3}, "shares_of_the_lowest_empty_state_percent": {"Sr 4d": 21, "N 2p": 5, "the rest": 74}}, "ground_state": {"method": "r²SCAN", "program": "our DFT code", "energy_above_hull_meV_per_atom": 49, "magnetic_order": "none"}, "notes_on_the_results": {"notes": ["The rest of the states lies in shells that aren't named, such as most elements' outer s, or in no orbital, as between the atoms. At the conduction-band bottom it is so large that the named shells are a poor description. Most metals' empty p shells aren't projected on, so their neighbours' counts and shares take in part of that weight.", "The remaining notes are on the crystal's structure and ground state.", "Another structure of this formula, one built by analogy with a form of Ca₃AlN₃, in space group P2_1/c, lies 35 meV per atom below the crystal.", "At its size, the gap in r²SCAN is typically 20 to 40% too narrow, by our tests, and can be under half the real one."]}, "run_times": {"this_property": ["Our DFT code, r²SCAN single point with density of states, 2 runs (14 atoms, 150 k-points, 891-point k-mesh for the density of states): 16 to 17 s each on 16 vCPUs (AMD EPYC).", "Of these, the runs added for the analysis of the shells (methods run: r²SCAN) used 4.5 vCPU-minutes.", "Of these, the runs added for the analysis of the band edges (methods run: r²SCAN) used 4.3 vCPU-minutes.", "A calculation may also rest on runs that weren't added for it."]}}